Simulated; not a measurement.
{"formula": "La2(CN2)3", "space_group": "C2/m", "property": "infrared spectrum", "method": {"name": "r²SCAN, from the harmonic vibrations at Γ and the Born charges", "program": "dft", "known_error": "In our tests of r²SCAN on 200 measured infrared and Raman lines of 41 crystals, half of the frequencies were within 1.6% and nine in ten within 7%, soft ones worst, but no intensity was compared with a measurement."}, "notes": ["By symmetry, the optical modes are 10Ag + 5Bg, seen in Raman spectra alone; and 5Au + 10Bu, seen in infrared spectra alone.", "Only a few kinds of bond are examined in naming a mode's motion, so it may also stretch others.", "The lines are at their harmonic, transverse frequencies. Stability away from Γ wasn't calculated. Intensities are areas, averaged over directions and for a mole of the formula as it's written. A relative one has the largest as 100, and is null where symmetry forbids the line. Brackets give the direction of the field that is absorbed. Only the main shares of the kinetic energy are given.", "The remaining notes are on the crystal's structure and ground state.", "The gap in r²SCAN is typically 20 to 30% too narrow, by our tests."], "caution": "The crystal's structure or ground state is in some doubt; see the notes after the results.", "values": {"infrared_active_lines": 15, "strongest_line_cm-1": 2063, "its_intensity_km_per_mol": 13078, "total_intensity_km_per_mol": 17071, "highest_polar_longitudinal_frequency_cm-1": 2223, "lines": [{"frequency_cm-1": 77, "symmetry": "Bg", "relative_intensity": null, "raman_active": true, "kinetic_energy": "La 89%"}, {"frequency_cm-1": 79, "symmetry": "Ag", "relative_intensity": null, "raman_active": true, "kinetic_energy": "La 82%"}, {"frequency_cm-1": 136, "symmetry": "Au (∥ b)", "relative_intensity": 0, "raman_active": false, "kinetic_energy": "N 61%, C 28%", "motion": "shifts CN₂ groups"}, {"frequency_cm-1": 153, "symmetry": "Bg", "relative_intensity": null, "raman_active": true, "kinetic_energy": "N 99%", "motion": "turns CN₂ groups"}, {"frequency_cm-1": 156, "symmetry": "Bu (⊥ b)", "relative_intensity": 2, "raman_active": false, "kinetic_energy": "N 64%, C 22%", "motion": "shifts CN₂ groups"}, {"frequency_cm-1": 160, "symmetry": "Ag", "relative_intensity": null, "raman_active": true, "kinetic_energy": "N 55%, La 38%"}, {"frequency_cm-1": 188, "symmetry": "Bu (⊥ b)", "relative_intensity": 2, "raman_active": false, "kinetic_energy": "N 66%, C 22%", "motion": "shifts CN₂ groups"}, {"frequency_cm-1": 202, "symmetry": "Ag", "relative_intensity": null, "raman_active": true, "kinetic_energy": "La 61%, N 37%"}, {"frequency_cm-1": 209, "symmetry": "Ag", "relative_intensity": null, "raman_active": true, "kinetic_energy": "N 63%, C 23%", "motion": "shifts CN₂ groups"}, {"frequency_cm-1": 216, "symmetry": "Au (∥ b)", "relative_intensity": 5, "raman_active": false, "kinetic_energy": "N 53%, C 28%, La 19%", "motion": "shifts CN₂ groups"}, {"frequency_cm-1": 228, "symmetry": "Bu (⊥ b)", "relative_intensity": 11, "raman_active": false, "kinetic_energy": "N 55%, La 26%, C 19%", "motion": "shifts CN₂ groups"}, {"frequency_cm-1": 243, "symmetry": "Bg", "relative_intensity": null, "raman_active": true, "kinetic_energy": "N 59%, C 31%", "motion": "shifts CN₂ groups"}, {"frequency_cm-1": 254, "symmetry": "Ag", "relative_intensity": null, "raman_active": true, "kinetic_energy": "N 73%, C 24%", "motion": "shifts CN₂ groups"}, {"frequency_cm-1": 257, "symmetry": "Bu (⊥ b)", "relative_intensity": 4, "raman_active": false, "kinetic_energy": "N 81%", "motion": "turns CN₂ groups"}, {"frequency_cm-1": 286, "symmetry": "Au (∥ b)", "relative_intensity": 0, "raman_active": false, "kinetic_energy": "N 100%", "motion": "turns CN₂ groups"}, {"frequency_cm-1": 286, "symmetry": "Bg", "relative_intensity": null, "raman_active": true, "kinetic_energy": "N 100%", "motion": "turns CN₂ groups"}, {"frequency_cm-1": 304, "symmetry": "Ag", "relative_intensity": null, "raman_active": true, "kinetic_energy": "N 97%", "motion": "turns CN₂ groups"}, {"frequency_cm-1": 343, "symmetry": "Bu (⊥ b)", "relative_intensity": 0, "raman_active": false, "kinetic_energy": "N 66%, C 34%", "motion": "shifts CN₂ groups"}, {"frequency_cm-1": 624, "symmetry": "Au (∥ b)", "relative_intensity": 0, "raman_active": false, "kinetic_energy": "C 69%, N 31%", "motion": "bends CN₂ groups"}, {"frequency_cm-1": 638, "symmetry": "Bu (⊥ b)", "relative_intensity": 2, "raman_active": false, "kinetic_energy": "C 67%, N 33%", "motion": "bends CN₂ groups"}, {"frequency_cm-1": 653, "symmetry": "Ag", "relative_intensity": null, "raman_active": true, "kinetic_energy": "C 66%, N 34%", "motion": "bends CN₂ groups"}, {"frequency_cm-1": 668, "symmetry": "Au (∥ b)", "relative_intensity": 1, "raman_active": false, "kinetic_energy": "C 66%, N 34%", "motion": "bends CN₂ groups"}, {"frequency_cm-1": 674, "symmetry": "Bg", "relative_intensity": null, "raman_active": true, "kinetic_energy": "C 66%, N 34%", "motion": "bends CN₂ groups"}, {"frequency_cm-1": 696, "symmetry": "Bu (⊥ b)", "relative_intensity": 0, "raman_active": false, "kinetic_energy": "C 61%, N 39%", "motion": "bends CN₂ groups"}, {"frequency_cm-1": 1314, "symmetry": "Bu (⊥ b)", "relative_intensity": 0, "raman_active": false, "kinetic_energy": "N 99%", "motion": "stretches C–N symmetrically"}, {"frequency_cm-1": 1319, "symmetry": "Ag", "relative_intensity": null, "raman_active": true, "kinetic_energy": "N 100%", "motion": "stretches C–N symmetrically"}, {"frequency_cm-1": 1338, "symmetry": "Ag", "relative_intensity": null, "raman_active": true, "kinetic_energy": "N 100%", "motion": "stretches C–N symmetrically"}, {"frequency_cm-1": 2019, "symmetry": "Bu (⊥ b)", "relative_intensity": 1, "raman_active": false, "kinetic_energy": "C 72%, N 28%", "motion": "stretches C–N antisymmetrically"}, {"frequency_cm-1": 2036, "symmetry": "Ag", "relative_intensity": null, "raman_active": true, "kinetic_energy": "C 72%, N 28%", "motion": "stretches C–N antisymmetrically"}, {"frequency_cm-1": 2063, "symmetry": "Bu (⊥ b)", "relative_intensity": 100, "raman_active": false, "kinetic_energy": "C 72%, N 28%", "motion": "stretches C–N antisymmetrically"}]}, "structure": {"cell": {"a": 15.159, "b": 4.085, "c": 5.368, "beta": 96.68}, "sites": [["La", "4i", 0.1352, 0, 0.5746], ["C", "2a", 0, 0, 0], ["C", "4i", 0.328, 0, 0.9052], ["N", "4i", 0.0103, 0, 0.2297], ["N", "4i", 0.3114, 0, 0.6735], ["N", "4i", 0.3415, 0, 0.1324]], "relaxed_in": "r²SCAN", "starting_structure": "a calculated one, made by putting other elements into a structure from the Materials Project or the Crystallography Open Database and relaxing it with the learned potential PET-OMat"}, "ground_state": {"method": "r²SCAN", "program": "dft", "energy_above_hull_meV_per_atom": 0, "magnetic_order": "none"}, "notes_on_the_results": {"notes": ["The Born charges, as means over directions and each element's atoms, are 4.43 for La, 1.72 for C and −2.34 for N. A line's dipole needn't follow from the mean Born charges, since their principal values run from −0.19 to 5.45 for C and from −4.73 to −0.71 for N.", "The remaining notes are on the crystal's structure and ground state.", "Learned potentials relaxed some other structures of this formula and put them higher, and DFT didn't calculate them, so one may still be lower."]}, "run_times": {"this_property": ["r²SCAN DFPT Γ-point phonons, permittivity and Born charges with their ground state (11 atoms, 64 k-points, further k-points of its own for the field's response): 26 s on 16 vCPUs (Intel Xeon)."]}}